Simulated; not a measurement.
{"formula": "Cu3ZnGe", "space_group": "R-3m", "property": "orbital make-up of the electronic states", "method": {"name": "r²SCAN, with Löwdin's projections of the states", "program": "our DFT code", "known_error": "In our tests on 61 crystals, our DFT code and VASP agreed within 0.05 eV on a centre and 1 point on a share nine times in ten, but another choice of orbitals often changes a share by 10 to 60% of itself, and typically moves a centre by 0.1 eV, or by 0.3 for an early metal's d and 0.7 for a metal's p."}, "notes": ["Our DFT code projects the states on free atoms' orbitals, made orthogonal by Löwdin's method, and our own script averages over energy, so counts and shares are approximate.", "A shell's centre is the mean energy of the middle 80% of its filled states, over all its element's atoms, and its marks are the means around their 10% and 90% points. Its count includes its share of the bonds, so a formally empty shell has one too.", "In our tests against measurement (in arXiv:1505.05245 and arXiv:2007.11150), r²SCAN put the d states of Zn and Cd 1.6 to 3.2 eV too high.", "Energies are from the Fermi level, and states are counted down to −12 eV, or −17 for Zn 3d, Ge 4s and Ge 4p. A shell may have gaps between its marks, so its centre is a mean and needn't be a level. Weight in a distant band can pull a mark far out, and the centre too.", "Densities of states are of both spins, and are converged to about 5%, except beside narrow peaks and in dips. Those at the Fermi level are averaged over about 0.1 eV, so beside a steep edge they take in its tail."], "caution": "Some of these results are doubtful; see the notes after them.", "structure": {"cell": {"a": 5.106, "c": 18.461}, "sites": [["Cu", "18h", 0.1644, 0.8356, 0.4414], ["Zn", "6c", 0, 0, 0.1142], ["Ge", "6c", 0, 0, 0.3314]], "relaxed_in": "r²SCAN", "starting_structure": "a calculated one from the Alexandria database"}, "values": {"filled_shells": {"Cu 3d": {"electrons_per_atom": 9.8, "centre_eV": -3.54, "lower_mark_eV": -4.9, "upper_mark_eV": -2.4}, "Zn 3d": {"electrons_per_atom": 10.0, "centre_eV": -7.65, "lower_mark_eV": -7.8, "upper_mark_eV": -7.1}, "Ge 4s": {"electrons_per_atom": 1.6, "centre_eV": -8.81, "lower_mark_eV": -11.5, "upper_mark_eV": -2.4}, "Ge 4p": {"electrons_per_atom": 3.2, "centre_eV": -3.77, "lower_mark_eV": -7.7, "upper_mark_eV": -0.7}}, "states_at_the_fermi_level_per_eV_per_atom": 0.24, "mean_states_per_eV_per_atom_in_ranges_from_the_fermi_level": {"−1.5 to 0 eV": 0.33, "−0.3 to 0 eV": 0.28, "0 to 0.3 eV": 0.21, "0 to 1.5 eV": 0.25}, "shares_at_the_fermi_level_percent": {"Ge 4p": 29, "Cu 3d": 20, "Ge 4s": 4, "the rest": 47}, "states_at_the_fermi_level_per_eV_per_atom_of_its_element": {"Cu 3d": 0.081, "Zn 3d": 0.004, "Ge 4s": 0.047, "Ge 4p": 0.35}}, "ground_state": {"method": "r²SCAN", "program": "our DFT code", "energy_above_hull_meV_per_atom": 76, "magnetic_order": "none"}, "notes_on_the_results": {"notes": ["Within 1.5 eV of the Fermi level the density of states, per eV and atom and averaged over about 0.1 eV, is highest (0.41) at the lower end of that range. Within 1.5 eV of the Fermi level it is lowest (0.17) at +0.40 eV.", "The rest of the states lies in shells that aren't named, such as most elements' outer s, or in no orbital, as between the atoms. At the Fermi level it is so large that the named shells are a poor description. Most metals' empty p shells aren't projected on, so their neighbours' counts and shares take in part of that weight."]}, "run_times": {"this_property": ["Our DFT code, r²SCAN single point with density of states (10 atoms, 8×8×8 k-mesh, 15×15×15 k-mesh for the density of states): 28 s on 16 vCPUs (Intel Xeon)."]}}